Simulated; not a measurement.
{"formula": "Cu3VS4", "space_group": "P-43m", "property": "the band gap in the modified Becke–Johnson potential, a semilocal stand-in for a hybrid", "method": {"name": "the mBJ potential, starting from the crystal as relaxed in r²SCAN", "program": "VASP 6.6.1", "run_in": "mBJ", "in_general": "Tran and Blaha's potential (2009) is made for gaps. It is self-consistent on the ground state's structure and magnetic order, without spin–orbit coupling. In our tests against measured gaps, it erred by 0.2 eV without bias for 29 common s–p semiconductors, where r²SCAN was 0.55 too low. mBJ averaged 0.7 too low for wide-gap insulators, 0.4 for empty d shells and 1.3 for copper(I). Open d shells can be far off. VASP gives the potential and its levels, and our own scripts find the band edges.", "caveats": ["The authors of mBJ fitted its two parameters to the measured band gaps of 23 solids, and this crystal may have been among them."]}, "values": {"band_gap_in_mBJ_in_eV": 1.24, "excess_of_the_least_direct_gap_over_the_band_gap_in_mBJ_in_eV": 0.27}, "structure": {"cell": {"a": 5.377}, "sites": [["Cu", "3c", 0, 0.5, 0.5], ["V", "1b", 0.5, 0.5, 0.5], ["S", "4e", 0.2634, 0.2634, 0.2634]], "relaxed_in": "r²SCAN", "starting_structure": "a measured one from the Crystallography Open Database"}, "notes_on_the_results": {"notes": ["Band gap in mBJ, by VASP, on the structure that r²SCAN gave: 1.24 eV, indirect, from R to X. The least direct gap is 1.51 eV, at a point near k = (0.5, 0.5, 0.2). Here k is in the reciprocal axes of the conventional cell.", "The potential's strength c, which follows from the cell's mean of |∇ρ|/ρ, is 1.28. Becke and Johnson's own potential has c = 1.", "Band gap in r²SCAN itself, by our DFT code in the ground state: 1.19 eV, indirect, from R to X."]}, "run_times": {"this_calculation": ["VASP, mBJ ground state and band-edge search (8 atoms, 54 k-points): 2.2 min on 16 vCPUs (Intel Xeon)."]}}